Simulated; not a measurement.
{"stack_from_the_bottom_up": "NiSi(010) | about 12 F atoms per nm² | NiSi(010)", "subject": "The electrical resistance and the adhesion of a join that holds foreign atoms, such as an etch, a precursor or the air leaves, as at the floor of a via in a chip's wiring.", "series": ["Conductors on both sides of about 12 F atoms per nm² (what changes is the conductor)", "F between two crystals of NiSi(010) (what changes is its amount)", "About 12 foreign atoms per nm² between two crystals of NiSi(010) (what changes is their element)"], "method": {"structure": "Plane-wave PAW r²SCAN in our DFT code, at 0 K, with a smooth cutoff centred on 570 eV and no spin–orbit coupling. The slab has 119 atoms and 57 Å², with vacuum beyond it and a dipole correction. Its crystals share one plane lattice, at which each bulk was relaxed along the normal. Each lead's outer planes keep that bulk's spacing, and the upper ones move as one block. The rest was relaxed with 14 k-points in the plane and 0.2 eV of Gaussian smearing, without spin.", "search": "The learned potentials PET-MAD-XS and PET-MAD proposed forms, in 720 relaxations and short anneals. Those varied each crystal's translation and twin, the foreign atoms' places, those of a compound's unlike atoms, and the number of each lead's atoms at its face (by whole formula units), which come from or go to its bulk. 4 of 4 independent searches ended within 0.01 J/m² of PET-MAD's lowest. r²SCAN relaxed 12 forms, and the lowest that kept both leads' crystals whole is given. The faces, their orientation and the repeat were chosen, and the foreign atoms were kept at the join and from forming a gas's molecules, so their loss wasn't tried.", "resistance": "Landauer transmission at zero bias between two semi-infinite perfect crystals, from plane-wave PAW DFT in our DFT code, in r²SCAN, PBEsol and LAK (the meta-GGA of Lebeda, Aschebrock and Kümmel), all on one structure. The junction's potential comes from a slab of 215 atoms, with about 15 Å or more of each crystal, k-points that span 38 Å or more, a Gaussian smearing of 0.1 eV and no search for lower electronic states. Each crystal's potential comes from a bulk run of its own. The plane waves fade out smoothly around 570 eV in r²SCAN, 510 eV in PBEsol and 570 eV in LAK. The conductance per area, G, is averaged over the electrons' energies at 300 K, with the atoms at rest, and is summed over 74 inequivalent k-points in r²SCAN, on a fixed mesh of 12×12. With G₁ and G₂ the perfect crystals' ballistic conductances, the specific resistance is 1/G − (1/G₁ + 1/G₂)/2, a formula that takes the arriving electrons' directions to be randomised. 1 fΩ m² is 10⁻¹⁵ Ω m².", "adhesion": "The work of separation is the least that was found for a cut at the join, with the foreign atoms free to take any place on either face, so a fast crack may need more. The leads' atoms only relax after each such move, though that can rebuild a face. None comes from or goes to the bulk on parting, so the faces keep any vacancies of the join. The potentials relaxed 699 partings, and r²SCAN their best 4. Those came from two independent searches, whose works agreed within 0.01 J/m². They tried other places for the foreign atoms only in cuts that ran among them or within about a plane of the nearest, though then from any depth, and only relaxed the other cuts. Each half keeps the stack's plane lattice, and was shaken and relaxed by r²SCAN, with no other search for reconstructions. The energies are single points with 30 k-points and 0.15 eV of smearing, extrapolated to none, each with a search for lower electronic states, which tries other magnetic orders in r²SCAN only. PBEsol and RPBE use r²SCAN's structures, scaled evenly to their own mean volume of the two leads."}, "checks_and_errors": {"resistance": "This method missed its lab check. On sharp joins of 27 pairs of elemental metals, the main method differed from the resistances measured in cold, mostly sputtered multilayers by a factor of 1.8 on average, with 16 too high, and several off by over threefold. A magnet counted by a quarter of the sum of its two spins' resistances. Without the 4 pairs that mix most in those samples the mean factor was 1.6. Where two pairs' measurements differ by over 75%, it ordered them rightly 83% of the time. Through a layer of h-BN it was many orders of magnitude under the one measurement, whose transferred sheet may not have been in clean contact. We found no usable measurement for a conducting liner, a residue or a compound's join. As a second code, SIESTA with TBtrans repeated 88 of our smaller junctions in PBEsol, on the same structures and by the same formula. Of those, 53 had a liner or residue, and 81 were drawn at random. It gave no result on 2 more. It hadn't finished 2 more. Our DFT code's whole resistance differed from SIESTA's by a median 1.9%, and by at most 17%.", "adhesion": "Works of adhesion missed our lab check, on 12 similar pairs, nearly all with Cu. Clean cells at 0 K differed from the measurements, most of which were made hot, by 99% of their size on average (10 too high).", "our_tests_of_these_stacks": "In 12 stacks, longer leads with refined k-points moved the resistance by under 4%, but by 9% through graphene. In eight, denser k-points moved the work by under 1%. The structure is far less sure. Nearly tied forms have differed twofold in resistance. In ten such joins a repeat of 1.6 to 2 times the area, with nearly the same amount, changed the resistance by a median 11% and by up to 33%. It changed the work by a median 11% and by up to 43%, except that the weakest join's doubled. Those changes include any misses of the searches. In 12 drawn at random, a search of twice the effort from another seed ended over 0.01 J/m² lower twice and higher twice, by up to 0.09 J/m² (about 4% of a typical work). ", "limits": "A join with foreign atoms is in the lowest form that was found with the conductors' faces free to rearrange, and not as a process would leave it. Leads of one conductor are aligned or twinned, so their clean join has no ordinary grain boundary and little or no resistance, whereas two conductors' has its own. The repeat is too small for wide islands. Semilocal functionals can make an oxide or a halide conduct too well."}, "layers_in_r²SCAN": {"lower NiSi": {"crystal": "MnP type", "axes_of_its_indices_A": [5.1, 3.3, 5.6], "surface_cells": 2, "principal_strains_in_the_plane_percent": [0.0, 0.0], "strain_along_the_normal_percent": 0.0}, "F": {"atoms": {"F": 7}, "atoms_per_nm2": 12.3, "range_of_their_heights_A": 0.73}, "upper NiSi": {"crystal": "MnP type", "axes_of_its_indices_A": [5.1, 3.3, 5.6], "surface_cells": 2, "principal_strains_in_the_plane_percent": [0.0, 0.0], "strain_along_the_normal_percent": 0.0, "least_angle_between_its_closest_rows_and_those_of_the_crystal_below_deg": 0}, "the_conductor's_atoms_at_the_join_beyond_two_perfect_faces": 0}, "resistance": {"by_method": {"r²SCAN": {"specific_resistance_fOhm_m2": 15.5, "conductance_per_fOhm_m2": 0.05775, "perfect_crystal's_ballistic_conductance_per_fOhm_m2": 0.557, "percent_of_channels_reflected": 89.6, "change_in_the_resistance_on_every_other_k_point_percent": -0.7}, "PBEsol": {"specific_resistance_fOhm_m2": 13.3, "conductance_per_fOhm_m2": 0.06635, "perfect_crystal's_ballistic_conductance_per_fOhm_m2": 0.569, "percent_of_channels_reflected": 88.3, "change_in_the_resistance_on_every_other_k_point_percent": 1.6}, "LAK": {"specific_resistance_fOhm_m2": 15.6, "conductance_per_fOhm_m2": 0.05737, "perfect_crystal's_ballistic_conductance_per_fOhm_m2": 0.554, "percent_of_channels_reflected": 89.6, "change_in_the_resistance_on_every_other_k_point_percent": 0.8}}, "range_across_methods_as_percent_of_their_mean": 15.6, "what_it_adds_to_a_via_of_10_by_10_nm_in_r²SCAN_ohm": 155}, "adhesion": {"the weakest cut": {"work_of_separation_J_m2": {"r²SCAN": 0.26, "PBEsol": 0.14, "RPBE": -0.21}, "F_atoms_on_each_half": {"lower": 3, "upper": 4}, "outer_layers_of_each_relaxed_half_ending_at_its_face": {"lower": "4 Ni + 4 Si / 4 Ni + 4 Si / 3 F", "upper": "4 Ni + 4 Si / 4 Ni + 4 Si / 4 F"}, "work_functions_of_the_parted_faces_in_r²SCAN_eV": {"lower half": 5.65, "upper half": 6.02}}}, "other_low_forms": [{"r²SCAN_energy_over_the_given_form_J_m2": 0.033, "r²SCAN_specific_resistance_fOhm_m2": 34.4}], "with_copper_for_comparison": {"Cu(111) | about 12 F atoms per nm² | Cu(111)": {"specific_resistance_fOhm_m2": {"r²SCAN": 7.28, "PBEsol": 5.75, "LAK": 8.0}, "work_of_separation_J_m2": {"r²SCAN": 0.87, "PBEsol": 0.69, "RPBE": 0.22}}}, "bonds_and_charges_in_r²SCAN": {"F": {"its_atoms": {"F": {"atoms": 7, "mean_bader_charge_e": -0.89}}, "their_neighbours": {"F-F": {"shortest_A": 2.69}, "F-Si": {"shortest_A": 1.63, "within_2.02_A": {"for_each_atom": 1.0, "mean_A": 1.64}}, "F-Ni": {"shortest_A": 2.35}}, "the_leads'_atoms_that_it_touches_beyond_that_range": {"Si": {"atoms": 7, "mean_bader_charge_e": 1.19}}}, "the leads' deeper relaxed planes": {"lower NiSi": {"Si": {"atoms": 12, "mean_bader_charge_e": 0.59}, "Ni": {"atoms": 12, "mean_bader_charge_e": -0.56}}, "upper NiSi": {"Ni": {"atoms": 12, "mean_bader_charge_e": -0.56}, "Si": {"atoms": 12, "mean_bader_charge_e": 0.6}}}, "net_bader_charge_e_per_nm2": {"F": -11.0}}, "notes": ["From the bottom up, the repeat's layers of atoms around the F are 4 Ni + 4 Si / 4 Ni + 4 Si / 3 F / 4 F / 4 Ni + 4 Si / 4 Ni + 4 Si, with 1.5, 1.6, 0.7, 1.6 and 1.5 Å between their mean heights. One plane there is crossed by no bond of under 2.6 Å between the leads' atoms.", "A small or negative work, as in PBEsol and RPBE, is unsure, since these methods have no long-range dispersion and only r²SCAN relaxed the gap. A negative one can mean that the rearranged halves lie lower, or that the faces repel at that gap in that method."], "structure": {"about": "The relaxed slab. Its first 24 atoms and its next 24 are perfect crystal, which the lower and the upper lead continue.", "cell_A": [[7.5598, 0.0, 0.0], [0.6485, 7.5319, 0.0], [0.0, 0.0, 38.0]], "atoms_A": [["Si", 5.683, 3.922, 9.844], ["Si", 1.579, 0.156, 9.844], ["Si", 6.043, 0.783, 9.844], ["Si", 2.587, 4.549, 9.844], ["Ni", 2.607, 2.285, 9.844], ["Ni", 6.711, 6.051, 9.844], ["Ni", 4.481, 7.474, 9.844], ["Ni", 0.377, 3.708, 9.844], ["Si", 4.123, 1.502, 8.172], ["Si", 0.668, 5.268, 8.172], ["Si", 5.131, 5.896, 8.172], ["Si", 1.027, 2.13, 8.172], ["Ni", 6.333, 2.343, 8.172], ["Ni", 2.878, 6.109, 8.172], ["Ni", 0.0, 0.0, 8.172], ["Ni", 4.104, 3.766, 8.172], ["Si", 5.683, 3.922, 6.5], ["Si", 1.579, 0.156, 6.5], ["Si", 6.043, 0.783, 6.5], ["Si", 2.587, 4.549, 6.5], ["Ni", 2.607, 2.285, 6.5], ["Ni", 6.711, 6.051, 6.5], ["Ni", 4.481, 7.474, 6.5], ["Ni", 0.377, 3.708, 6.5], ["Ni", 6.551, 0.984, 26.776], ["Ni", 3.096, 4.75, 26.776], ["Ni", 5.325, 3.327, 26.776], ["Ni", 1.869, 7.093, 26.776], ["Si", 4.123, 6.88, 26.776], ["Si", 7.579, 3.114, 26.776], ["Si", 3.115, 2.487, 26.776], ["Si", 7.219, 6.253, 26.776], ["Ni", 2.825, 0.927, 28.448], ["Ni", 6.929, 4.692, 28.448], ["Ni", 1.598, 3.27, 28.448], ["Ni", 5.702, 7.036, 28.448], ["Si", 5.035, 1.767, 28.448], ["Si", 1.579, 5.533, 28.448], ["Si", 4.675, 4.906, 28.448], ["Si", 0.571, 1.14, 28.448], ["Ni", 6.551, 0.984, 30.12], ["Ni", 3.096, 4.75, 30.12], ["Ni", 5.325, 3.327, 30.12], ["Ni", 1.869, 7.093, 30.12], ["Si", 4.123, 6.88, 30.12], ["Si", 7.579, 3.114, 30.12], ["Si", 3.115, 2.487, 30.12], ["Si", 7.219, 6.253, 30.12], ["Si", 5.737, 3.964, 16.417], ["Si", 1.649, 0.193, 16.434], ["Si", 5.999, 0.709, 16.429], ["Si", 2.546, 4.496, 16.341], ["Ni", 2.628, 2.249, 16.319], ["Ni", 6.714, 5.992, 16.305], ["Ni", 4.533, 7.431, 16.328], ["Ni", 0.435, 3.719, 16.349], ["Si", 4.138, 1.513, 14.853], ["Si", 0.67, 5.299, 14.823], ["Si", 5.106, 5.876, 14.823], ["Si", 0.999, 2.135, 14.857], ["Ni", 6.318, 2.341, 14.874], ["Ni", 2.866, 6.123, 14.829], ["Ni", 0.01, 0.027, 14.87], ["Ni", 4.125, 3.762, 14.797], ["Si", 5.703, 3.927, 13.164], ["Si", 1.573, 0.176, 13.184], ["Si", 6.039, 0.79, 13.189], ["Si", 2.574, 4.544, 13.187], ["Ni", 2.607, 2.278, 13.167], ["Ni", 6.719, 6.056, 13.156], ["Ni", 4.482, 7.477, 13.163], ["Ni", 0.379, 3.702, 13.145], ["Si", 4.131, 1.505, 11.506], ["Si", 0.673, 5.276, 11.5], ["Si", 5.128, 5.894, 11.507], ["Si", 1.028, 2.118, 11.506], ["Ni", 6.332, 2.343, 11.503], ["Ni", 2.872, 6.112, 11.519], ["Ni", -0.004, 0.008, 11.507], ["Ni", 4.101, 3.772, 11.521], ["Ni", 6.541, 1.044, 20.324], ["Ni", 3.077, 4.792, 20.407], ["Ni", 5.267, 3.355, 20.326], ["Ni", 1.815, 7.095, 20.319], ["Si", 4.044, 6.812, 20.182], ["Si", 7.505, 3.081, 20.202], ["Si", 3.156, 2.564, 20.196], ["Si", 7.26, 6.324, 20.197], ["Ni", 2.845, 0.925, 21.754], ["Ni", 6.952, 4.695, 21.769], ["Ni", 1.588, 3.247, 21.77], ["Ni", 5.695, 7.02, 21.754], ["Si", 5.009, 1.737, 21.782], ["Si", 1.529, 5.514, 21.805], ["Si", 4.737, 4.93, 21.807], ["Si", 0.608, 1.155, 21.782], ["Ni", 6.546, 0.986, 23.455], ["Ni", 3.096, 4.752, 23.431], ["Ni", 5.328, 3.324, 23.464], ["Ni", 1.868, 7.101, 23.467], ["Si", 4.125, 6.882, 23.436], ["Si", 7.579, 3.1, 23.44], ["Si", 3.122, 2.481, 23.432], ["Si", 7.219, 6.257, 23.442], ["Ni", 2.828, 0.926, 25.114], ["Ni", 6.932, 4.69, 25.112], ["Ni", 1.603, 3.264, 25.106], ["Ni", 5.704, 7.03, 25.115], ["Si", 5.03, 1.762, 25.115], ["Si", 1.579, 5.527, 25.109], ["Si", 4.672, 4.911, 25.104], ["Si", 0.571, 1.146, 25.112], ["F", 0.442, 3.362, 18.668], ["F", 4.553, 7.099, 18.65], ["F", 5.202, 3.693, 17.94], ["F", 6.947, 5.865, 18.659], ["F", 1.794, 7.419, 17.962], ["F", 6.297, 1.171, 17.969], ["F", 2.847, 2.07, 18.67]]}, "run_times": ["r²SCAN relaxation of a bulk crystal, in our DFT code (8 atoms): 63 s on 16 vCPUs (Intel Xeon).", "r²SCAN relaxation of the bulk crystals on their common plane lattice, in our DFT code (8 atoms): 58 s on 16 vCPUs (AMD EPYC).", "search for the stack's forms with the learned potentials PET-MAD-XS and PET-MAD, 4 runs (119 atoms): 1,122 to 2,088 s each on 16 vCPUs (AMD EPYC, Intel Xeon).", "r²SCAN relaxation of the stack, in our DFT code, 12 runs (117 to 123 atoms): 569 to 4,389 s each on 16 vCPUs (AMD EPYC, AMD EPYC 9755, Intel Xeon, Intel Xeon 6975P-C).", "r²SCAN single point of a strained bulk crystal, in our DFT code (8 atoms): 48 s on 16 vCPUs (AMD EPYC).", "r²SCAN single point, in our DFT code, 2 runs (119 atoms): 52 to 64 s each on one H100.", "search for the weakest cut with the learned potentials PET-MAD-XS and PET-MAD, 2 runs (119 atoms): 293 to 316 s each on 16 vCPUs (AMD EPYC).", "r²SCAN relaxation of one of the parted halves, in our DFT code, 8 runs (59 to 60 atoms): 89 to 245 s each on 16 vCPUs (AMD EPYC, AMD EPYC 9755, Intel Xeon, Intel Xeon 6975P-C).", "r²SCAN single point, in our DFT code, 2 runs (59 to 60 atoms): 886 to 1,124 s each on 16 vCPUs (Intel Xeon 6975P-C).", "PBEsol relaxation of a bulk crystal, in our DFT code (8 atoms): 20 s on 16 vCPUs (AMD EPYC).", "PBEsol single point, in our DFT code, 2 runs (59 to 60 atoms): 241 to 1,034 s each on 16 vCPUs (AMD EPYC, AMD EPYC 9755).", "RPBE relaxation of a bulk crystal, in our DFT code (8 atoms): 17 s on 16 vCPUs (AMD EPYC).", "RPBE single point, in our DFT code, 2 runs (59 to 60 atoms): 606 to 812 s each on 16 vCPUs (Intel Xeon).", "PBEsol single point, in our DFT code (119 atoms): 594 s on 32 vCPUs (Intel Xeon).", "RPBE single point, in our DFT code (119 atoms): 323 s on 32 vCPUs (AMD EPYC).", "r²SCAN transmission in our DFT code, 2 runs (215 atoms): 1,551 to 3,356 s each on 32 vCPUs (AMD EPYC, AMD EPYC 9755).", "PBEsol transmission in our DFT code (215 atoms): 1,231 s on 32 vCPUs (AMD EPYC).", "LAK transmission in our DFT code (215 atoms): 3,953 s on 32 vCPUs (AMD EPYC 9755)."]}